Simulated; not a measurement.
{"formula": "Fe4Rh3Pt2", "space_group": "C2/m", "property": "Bader charges", "method": {"name": "r²SCAN, with Bader's analysis of the density", "program": "our DFT code", "known_error": "In our tests on over 100 crystals, our DFT code's and VASP's mean charges of an element differed by 0.01 e in the median, and by about 0.3 e at most, in perchlorates, where our DFT code's match a calculation with all the electrons."}, "notes": ["Sites are numbered by element in the order of the structure's list, and are given only where an element's atoms differ by 0.05 e or more.", "A Bader charge is not an oxidation state: in a salt it's usually smaller, and in an alloy it also counts how the atoms share the space.", "Our own script averages the atoms' charges, and gives any maximum of the density on a bond between two like atoms of a non-metal or metalloid to those atoms.", "Electrons between the atoms, as in an electride, count as an atom's unless the density has a maximum there.", "The values leave out spin–orbit coupling.", "The remaining notes are on the crystal's structure and ground state.", "r²SCAN puts the magnetic metals Cr, Fe and Co too low in energy beside many of their compounds, so one that has been made can seem unstable, most of all where that element is among its competing phases.", "The magnetic orders were compared without spin–orbit coupling, which is strong on Rh, and can change which is lowest.", "r²SCAN can give a metal moments that are too large, or that the real one lacks, and can choose the wrong order."], "structure": {"cell": {"a": 8.054, "b": 3.969, "c": 7.903, "beta": 101}, "sites": [["Fe", "4i", 0.0076, 0, 0.3416], ["Fe", "4i", 0.3374, 0, 0.1116], ["Rh", "2a", 0, 0, 0], ["Rh", "4i", 0.3348, 0, 0.4301], ["Pt", "4i", 0.3315, 0, 0.7811]], "relaxed_in": "r²SCAN", "starting_structure": "a calculated one from the Alexandria database"}, "values": {"mean_charges_e": {"Fe": 0.74, "Rh": -0.39, "Pt": -0.89}, "charges_of_unlike_sites_e": {"Fe1": 0.68, "Fe2": 0.79, "Rh1": -0.47, "Rh2": -0.36}, "mean_basin_volumes_Å3": {"Fe": 10.2, "Rh": 15.6, "Pt": 18.2}}, "ground_state": {"method": "r²SCAN", "program": "our DFT code", "energy_above_hull_meV_per_atom": 64, "magnetic_order": "ferromagnetic"}, "run_times": {"this_property": ["Our DFT code, r²SCAN single point with Bader charges (9 atoms, 784 k-points, spin-polarised): 77 s on 16 vCPUs (AMD EPYC)."]}}